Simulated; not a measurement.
{"formula": "CaScMo2O8", "space_group": "I-4", "property": "relaxed structure and formation energy", "method": {"name": "r²SCAN+U (U = 2.7 eV on Mo)", "program": "dft", "known_error": "On oxides and halides with a U in our tests, it missed measured formation enthalpies by 0.03 eV per atom and volumes by 1% on average. Its competing phases and elements may have used any of our builds. Put on one zero, their energies agreed within 0.13 meV per atom in nine of ten, but about one magnetic run in fifty ended in another state."}, "notes": ["A learned potential took the relaxation's first steps, and DFT finished it. No distortion of lower symmetry was looked for, except any that an order of spins or orbitals brings, so the crystal may be unstable against one.", "The hull is built from a list of measured and predicted phases of these elements, in the same method. Most of those were relaxed by a learned potential and then loosely by DFT, which in a few left the potential's cell as it was.", "The energies of the metals with a U, and of O₂, F₂ and Cl₂, each have a shift that is fitted to measured formation enthalpies.", "A label such as Mo1 counts that element's sites, in the structure's order.", "The formation energy is relative to fcc Ca, hcp Sc (ferromagnetic in r²SCAN, unlike the real metal; the moments lower that metal by about 40 meV per Sc atom), Mo's fitted energy and O₂'s fitted energy.", "Our list of phases has no other structure of this formula, so none was compared.", "Its gap is called direct or indirect in the zone of the magnetic cell, which is twice as large as the crystal's primitive cell and folds its bands.", "The gap in r²SCAN+U may be too narrow, but a U on Mo or W can also open a gap in a crystal that is really a metal.", "r²SCAN+U can choose the wrong magnetic order, or give one to a crystal that really has none.", "A U can give moments to a compound with one d electron that really has none, as it does the metal SrVO₃, and VO₂, whose ions really pair."], "caution": "Some of these results are doubtful; see the notes after them.", "values": {"formation_energy_eV_per_atom": -2.679, "energy_above_hull_meV_per_atom": 64, "band_gap_eV": 1.47, "gap_is_direct": false, "least_direct_gap_eV": 1.51, "density_g_per_cm3": 4.74, "volume_Å3_per_atom": 11.82, "magnetic_order": "antiferromagnetic", "kind_of_order_is_decided_in_this_method": true, "net_moment_μB_per_formula_unit": 0.0, "dimensions_of_bonding": 3, "is_polar": false, "nearest_neighbours_Å": {"Mo–O": 1.78, "Sc–O": 2.17, "Ca–O": 2.35}, "neighbours": {"Ca": "8 O (4 at 2.35 and 4 at 2.44 Å) [CaO₈ triangular dodecahedron]", "Sc": "8 O (4 at 2.17 and 4 at 2.36 Å) [ScO₈ triangular dodecahedron]", "Mo1": "4 O at 1.78 Å [MoO₄ tetrahedron, angles 107 to 114°]", "Mo2": "4 O at 1.85 Å [MoO₄ tetrahedron, angles 103 to 124°]", "O1": "1 Mo at 1.78 Å, 1 Ca at 2.35 Å and 1 Sc at 2.36 Å", "O2": "1 Mo at 1.85 Å, 1 Sc at 2.17 Å (Mo–O–Sc 126°) and 1 Ca at 2.44 Å"}, "shortest_distances_of_other_pairs_Å": {"Ca–Mo": 3.58, "Sc–Mo": 3.58, "Ca–Sc": 3.75, "Mo–Mo": 3.75}, "lowest_mixture_of_other_formulas": [{"formula": "CaMoO4", "space_group": "I4_1/a", "share_of_atoms": 0.5, "formation_energy_eV_per_atom": -2.662, "structure_is_from": "the Materials Project"}, {"formula": "Sc2Mo3O12", "space_group": "Pbcn", "share_of_atoms": 0.236, "formation_energy_eV_per_atom": -2.571, "structure_is_from": "the Materials Project"}, {"formula": "Sc2O3", "space_group": "Ia-3", "share_of_atoms": 0.139, "formation_energy_eV_per_atom": -3.946, "structure_is_from": "the Materials Project"}, {"formula": "MoO2", "space_group": "P4_2/mnm", "share_of_atoms": 0.125, "formation_energy_eV_per_atom": -2.052, "structure_is_from": "the Materials Project"}], "energy_above_that_mixture_meV_per_atom": 64}, "structure": {"cell": {"a": 5.067, "c": 11.047}, "sites": [["Ca", "2a", 0, 0, 0], ["Sc", "2c", 0, 0.5, 0.25], ["Mo", "2b", 0, 0, 0.5], ["Mo", "2d", 0, 0.5, 0.75], ["O", "8g", 0.1648, 0.2445, 0.4123], ["O", "8g", 0.1895, 0.761, 0.8288]], "relaxed_in": "r²SCAN+U (U = 2.7 eV on Mo)", "before_relaxation": {"source": "a calculated one from the Alexandria database", "space_group": "I-4", "cell": {"a": 5.127, "c": 11.261}, "sites": [["Ca", "2a", 0, 0, 0], ["Sc", "2c", 0, 0.5, 0.25], ["Mo", "2b", 0, 0, 0.5], ["Mo", "2d", 0, 0.5, 0.75], ["O", "8g", 0.1673, 0.2447, 0.4125], ["O", "8g", 0.1917, 0.7633, 0.8284]]}}, "notes_on_the_results": {"notes": ["Through its 8 O, Ca shares edges with 4 Sc, and corners with 8 Mo. Through its 8 O, Sc shares edges with 4 Ca, and corners with 8 Mo. Through its 4 O, each Mo shares corners with 4 Ca and 4 Sc.", "Occupations of the d shells' natural orbitals, out of 1 for each spin, with U = 2.7 eV on Mo: Mo1, 0.41, 0.40 × 2, 0.38 × 2 in both spins; Mo2, majority 0.95, 0.40, 0.38, 0.35, 0.34 and minority 0.38, 0.33 × 3, 0.23.", "The electrons with a U may settle in several states, and this is the lowest that a search found in this cell."]}, "run_times": {"relaxation_and_ground_state": ["The learned potential PET-MAD, first guess at the structure, which DFT may not use (12 atoms): 21 s on 4 vCPUs (AMD EPYC).", "r²SCAN+U single point, 11 runs: from 7 s (12 atoms, 75 k-points, light settings) to 30 s (12 atoms, 256 k-points, spin-polarised) on 4 vCPUs (AMD EPYC), summing to 3.3 min.", "r²SCAN+U single point, 2 runs (24 atoms, spin-polarised): 15 s (36 k-points, light settings) and 46 s (128 k-points) on 16 vCPUs (AMD EPYC).", "r²SCAN+U search for the lowest filling of the orbitals, 2 runs (spin-polarised, light settings): 31 s (24 atoms, 12 k-points) and 56 s (12 atoms, 16 k-points) on 4 vCPUs (AMD EPYC).", "r²SCAN+U relaxation (12 atoms, 128 k-points, spin-polarised, 8 steps): 19 s on 16 vCPUs (AMD EPYC).", "r²SCAN+U single point with band energies, 3 runs (24 atoms, 128 k-points, spin-polarised): from 52 s (bands at 30 k-points) to 1.9 min (bands at 141 k-points) on 16 vCPUs (AMD EPYC), summing to 3.9 min.", "Together these used 1.7 vCPU-hours."]}}